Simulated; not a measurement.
{"formula": "SrPuCl6", "space_group": "R-3", "property": "electric field gradients and quadrupole couplings", "method": {"name": "r²SCAN+U (U = 1 eV on Pu)", "program": "dft", "known_error": "In our tests on 74 crystals, none a known magnet or with a U, 83 quadrupole couplings lay typically 10% from the measured ones, but small ones can be far off, and in four salts with nearly degenerate d orbitals Fe's Mössbauer splittings were mostly 1.6 to 3 times too large."}, "notes": ["The gradients are for atoms at rest. Vzz is the tensor's principal value of largest size. A coupling is the size of eQVzz/h, for the isotope's tabulated quadrupole moment Q (Stone, IAEA, INDC(NDS)-0833, 2021).", "Spin–orbit coupling is left out, which can move the gradients at and beside Pu. In our tests it moved some heavy elements' by next to nothing, and Bi's in Bi₂Se₃ by over half.", "The gradients are those of the magnetic state, whose order, uneven filling of the orbitals or slight distortion can give a site a gradient or an asymmetry that the structure's symmetry forbids. Where it makes a site's atoms differ, the largest is given. An NQR line leaves out the hyperfine field of that order, which would split it.", "The remaining notes are on the crystal's structure and ground state.", "r²SCAN+U can choose the wrong magnetic order, or give one to a crystal that really has none."], "caution": "The crystal's structure or ground state is in some doubt; see the notes after the results.", "values": {"sites": {"Sr": {"Vzz_1e21_V_per_m2": -0.45, "asymmetry": 0.0, "isotope": "87Sr", "quadrupole_coupling_size_MHz": 3.34, "highest_NQR_line_MHz": 0.557}, "Pu": {"Vzz_1e21_V_per_m2": null}, "Cl": {"Vzz_1e21_V_per_m2": 6.51, "asymmetry": 0.24, "Vzz_axis": "towards a neighbouring Pu", "isotope": "35Cl", "quadrupole_coupling_size_MHz": 12.9, "highest_NQR_line_MHz": 6.49}}}, "structure": {"cell": {"a": 6.664, "c": 19.486}, "sites": [["Sr", "3a", 0, 0, 0], ["Pu", "3b", 0, 0, 0.5], ["Cl", "18f", 0.0177, 0.3227, 0.4199]], "relaxed_in": "r²SCAN+U (U = 1 eV on Pu)", "starting_structure": "a calculated one from the Open Quantum Materials Database"}, "ground_state": {"method": "r²SCAN+U", "program": "dft", "energy_above_hull_meV_per_atom": 15, "magnetic_order": "ferromagnetic", "kind_of_order_is_decided_in_this_method": false}, "notes_on_the_results": {"notes": ["In 10²¹ V/m², Vzz comes out as −25.3 (asymmetry 0.00) at Pu. That isn't given as a value, since the f shell may be partly filled, and this calculation can't be relied on for which of its orbitals are filled.", "By Löwdin's projections, Cl's p orbital along the axis of Vzz holds 1.71 electrons, and the two across it 1.83 each on average. These counts move charge from anions to cations, so they compare only between sites with like neighbours, and to about 0.03 electron. In our tests an imbalance of under 0.2 electron followed the gradient poorly.", "The remaining notes are on the crystal's structure and ground state.", "The ground state's moments on plutonium are the spins alone, without the orbital moments that spin–orbit coupling brings. The real moments on plutonium, and their order, may be quite different, or they may vanish.", "The magnetic order is undecided, since the lowest states are too close to rank with confidence.", "The gap depends on the order: in r²SCAN+U and on the same k-points, another state, with opposed spins and no net moment, has a gap that is 0.09 eV wider.", "The electrons with a U may settle in several states, and this is the lowest that a search found in this cell."]}, "run_times": {"this_property": ["r²SCAN+U single point with electric field gradients (8 atoms, 200 k-points, spin-polarised): 62 s on 4 vCPUs (Intel Xeon).", "r²SCAN+U single point (8 atoms, 200 k-points, spin-polarised): 68 s on 4 vCPUs (Intel Xeon).", "Together these used 8.7 vCPU-minutes."]}}